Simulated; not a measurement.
{"formula": "Ba2Zn4In3Sn", "space_group": "P-4m2", "property": "optical response and colour of a metal", "method": {"name": "r²SCAN", "program": "dft", "known_error": "In our tests on 21 metals, its reflectance near 633 nm missed the measured one by 4 percentage points in the median, but by 19 to 28 in copper, TiN and AuAl₂, and in an earlier test by 38 in VN."}, "notes": ["The spectrum is that of independent particles, without local fields or spin–orbit coupling. The free electrons' damping isn't calculated, but taken as 0.1 eV. The transitions between bands are smeared by 0.1 eV, and their lifetimes, which would smooth peaks and dips, are left out.", "A reflectance is a flat surface's at normal incidence, and the colour is that of its mirror reflection in daylight. They and ε are means over polarisations. The film is free-standing and has that mean ε, and the sunlight is AM1.5G. The sphere is far smaller than the wavelength, and a value for a range is a mean over photon energy. The dip is the lowest clear local minimum from 390 to 750 nm, and its place is only rough.", "The lowest plasmon is taken as the first energy at which ε₁ rises through zero with an ε₂ under 2, or under 5 if that zero is sharp. The strongest peak of energy loss can lie far higher. Over 8 eV ε₁ often grazes zero, so the plasmon can be many eV wide, and another zero could have counted. Its energy hasn't been tested against measurement."], "structure": {"cell": {"a": 4.716, "c": 11.483}, "sites": [["Ba", "2g", 0, 0.5, 0.2451], ["Zn", "1a", 0, 0, 0], ["Zn", "1b", 0.5, 0.5, 0], ["Zn", "2g", 0, 0.5, 0.6377], ["In", "1c", 0.5, 0.5, 0.5], ["In", "2g", 0, 0.5, 0.8752], ["Sn", "1d", 0, 0, 0.5]], "relaxed_in": "r²SCAN", "starting_structure": "a calculated one from the Alexandria database"}, "values": {"unscreened_plasma_energy_of_free_electrons_eV": 4.75, "least_unscreened_plasma_energy_over_polarisations_eV": 3.42, "polarisation_of_plasmon_and_onset": "across c", "lowest_plasmon_eV": 10.73, "interband_onset_eV": null, "reflectance_percent": {"450 nm": 56, "550 nm": 54, "633 nm": 56, "650 nm": 56}, "permittivity_at_633_nm": {"ε1": -3.2, "ε2": 19}, "dip_in_reflectance": {"wavelength_nm": 520, "reflectance_percent": 54}, "interband_ε2": {"0.5 eV": 55, "0.75 eV": 30, "1 eV": 19, "1.25 eV": 17, "1.5 eV": 22, "2 eV": 18, "3 eV": 14, "5 eV": 5.1}, "plasmonic_quality_−ε1/ε2_at_633_nm": 0.17, "colour_CIELAB": {"L*": 79, "a*": 2, "b*": -1, "C*": 3}, "sunlight_absorbed_by_an_opaque_piece_percent": 38, "daylight_through_a_10_nm_film_percent": 25, "width_of_hyperbolic_range_eV": 0.0, "absorption_of_a_small_sphere_in_water_um2_per_um3": {"400 to 700 nm": 15, "700 to 1350 nm": 6.7}, "mean_interband_ε2_from_800_to_2500_nm": 25}, "ground_state": {"method": "r²SCAN", "program": "dft", "energy_above_hull_meV_per_atom": 58, "magnetic_order": "none"}, "notes_on_the_results": {"notes": ["The free electrons' plasma energy is 4.75 eV (5.3 across c and 3.4 along c). The plasmon is given for light polarised across c, where the crystal conducts best. With the transitions between bands, the lowest plasmon lies at 10.73 eV, where that polarisation's ε₁ rises through zero and ε₂, with the free electrons' part, is 0.49.", "Up to 8 eV, the mean ε₂ of the transitions between bands has a local peak of 22 at 1.5 eV. For light polarised across c, the ε₂ of the transitions between bands is already over 1 at 0.3 eV, the lowest energy that is looked at, so no onset is given. A clear window, in which it stays under 1 just above the plasmon, is looked for only where the plasmon lies under 5 eV.", "At 633 nm, by axis, ε is −6.2 + 21i across c and 2.6 + 17i along c. Depending on the polarisation, it reflects 61% across c and 48% along c, a contrast of 12 points by the unrounded values.", "The absorption of a small sphere of it in water has no strong, clear peak between 0.5 and 5 eV, but rises to 108 μm² per μm³ by 5 eV. The sphere's plasmon needs ε₁ near −3.5 and a small ε₂.", "From 1.53 eV to 2.60 eV, ε₁ is negative for one polarisation and positive for another. But to count as hyperbolic it has to be larger in size than ε₂ in both, and no such range is 0.05 eV wide. Within that stretch it comes nearest at 1.72 eV, where ε is −6.2 + 21i across c and 3.6 + 15i along c."]}, "run_times": {"this_property": ["r²SCAN single point with independent-particle optics (10 atoms, 256 k-points, 128-point k-mesh for the optics, 143 bands, k·p interpolation between the k-points): 2.0 min on 4 vCPUs (AMD EPYC)."]}}